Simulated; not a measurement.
{"formula": "C6H8Ag5N3O11S2", "space_group": "C2/m", "property": "spin–orbit splittings at the band edges", "method": {"name": "r²SCAN with spin–orbit coupling", "program": "dft", "known_error": "In our tests on 11 semiconductors with no atom heavier than tellurium, r²SCAN's split-off energies were typically 5% under the measured ones (in Carrier and Wei, arXiv:cond-mat/0403409), while its gaps are usually too narrow, and its spin splittings have had only one test against measurement (Sakano et al., arXiv:1205.3005)."}, "notes": ["The bands, and so the gap, were made self-consistent with spin–orbit coupling, with no atom moved.", "The crystal has an inversion, which with time reversal keeps every level twofold, so no band's spins are split.", "Coordinates of k are in the reciprocal axes of the conventional cell.", "The remaining notes are on the crystal's structure and ground state.", "r²SCAN+rVV10 puts Cu's and Ag's filled d levels too high, so such a compound's gap is typically 0.6 to 1.1 eV too narrow, and can close."], "caution": "The crystal's structure or ground state is in some doubt; see the notes after the results.", "values": {"r²SCAN_gap_without_the_coupling_eV": 2.38, "r²SCAN_gap_with_the_coupling_eV": 2.37, "valence_top_at": "zone-boundary point k = (0, 1, 0)", "conduction_bottom_at": "near k = (0.42, 0.08, −0.25)", "valence_spin_splitting_meV": 0, "valence_spin_splitting_coefficient_α_eV_Å": 0, "conduction_spin_splitting_meV": 0, "conduction_spin_splitting_coefficient_α_eV_Å": 0}, "structure": {"cell": {"a": 11.501, "b": 22.507, "c": 5.807, "beta": 91.4}, "sites": [["Ag", "4i", 0.234, 0, 0.0644], ["Ag", "8j", 0.1335, 0.2619, 0.345], ["Ag", "8j", 0.2027, 0.3669, 0.8242], ["C", "4g", 0, 0.1412, 0], ["C", "4g", 0, 0.2648, 0], ["C", "8j", 0.0802, 0.171, 0.8688], ["C", "8j", 0.0867, 0.2346, 0.8702], ["O", "4h", 0, 0.3403, 0.5], ["O", "8j", 0.0614, 0.4244, 0.6444], ["O", "8j", 0.1331, 0.0682, 0.7059], ["O", "8j", 0.1535, 0.1538, 0.4532], ["O", "8j", 0.1654, 0.2634, 0.7602], ["O", "8j", 0.2084, 0.3617, 0.2289], ["N", "4h", 0, 0.3955, 0.5], ["N", "4i", 0.0945, 0, 0.2905], ["N", "4i", 0.3704, 0, 0.8274], ["H", "4g", 0, 0.0932, 0], ["H", "4g", 0, 0.3132, 0], ["H", "4i", 0.0136, 0, 0.2164], ["H", "4i", 0.3314, 0, 0.6682], ["H", "8j", 0.0761, 0.464, 0.1704], ["H", "8j", 0.0984, 0.0358, 0.3983], ["S", "8j", 0.1693, 0.13, 0.6891]], "relaxed_in": "r²SCAN+rVV10", "starting_structure": "a measured one from the Crystallography Open Database"}, "ground_state": {"method": "r²SCAN+rVV10", "program": "dft", "energy_above_hull_meV_per_atom": 346, "magnetic_order": "none"}, "notes_on_the_results": {"notes": ["Without the coupling, neither edge is a threefold level that lies clear of the other bands, so no split-off energy is given.", "The remaining notes are on the crystal's structure and ground state.", "Its volume ends 6% smaller than in the measured structure from which it began.", "The crystal's strongest bonds, judged by their lengths, formed layers before its relaxation, and now form a three-dimensional network."]}, "run_times": {"this_property": ["r²SCAN single point, 2 runs (70 atoms): 12 s (12 k-points) and 29 s (60 k-points) on 16 vCPUs (AMD EPYC).", "r²SCAN single point with band energies, 3 runs (70 atoms, 12 k-points): from 17 s (bands at 15 k-points) to 36 s (bands at 46 k-points) on 16 vCPUs (AMD EPYC), summing to 81 s.", "r²SCAN+SOC single point with band energies (70 atoms, 12 k-points, with a search for the band edges over many further k-points): 60 s on 16 vCPUs (AMD EPYC).", "Together these used 49 vCPU-minutes."]}}